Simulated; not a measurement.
{"formula": "Zn2P4O12·8H2O", "space_group": "P-1", "property": "spin–orbit splittings at the band edges", "method": {"name": "r²SCAN with spin–orbit coupling", "program": "dft", "known_error": "In our tests on 11 semiconductors with no atom heavier than tellurium, r²SCAN's split-off energies were typically 5% under the measured ones (in Carrier and Wei, arXiv:cond-mat/0403409), while its gaps are usually too narrow, and its spin splittings have had only one test against measurement (Sakano et al., arXiv:1205.3005)."}, "notes": ["The bands, and so the gap, were made self-consistent with spin–orbit coupling, with no atom moved.", "The crystal has an inversion, which with time reversal keeps every level twofold, so no band's spins are split.", "Coordinates of k are in the reciprocal axes of the conventional cell.", "The remaining notes are on the crystal's structure and ground state.", "A real form can lie above another if it is made at high pressure or temperature. DFT can also misrank two forms, as r²SCAN puts rutile above anatase, and hcp Co above bcc.", "The gap in r²SCAN is typically 20 to 30% too narrow, by our tests."], "caution": "The crystal's structure or ground state is in some doubt; see the notes after the results.", "values": {"r²SCAN_gap_without_the_coupling_eV": 5.58, "r²SCAN_gap_with_the_coupling_eV": 5.58, "valence_top_at": "zone-boundary point k = (0.5, 0.5, −0.5)", "conduction_bottom_at": "Γ", "valence_spin_splitting_meV": 0, "valence_spin_splitting_coefficient_α_eV_Å": 0, "conduction_spin_splitting_meV": 0, "conduction_spin_splitting_coefficient_α_eV_Å": 0}, "structure": {"cell": {"a": 7.066, "b": 7.121, "c": 8.619, "alpha": 101.37, "beta": 106.19, "gamma": 96.43}, "sites": [["Zn", "1a", 0, 0, 0], ["Zn", "1g", 0, 0.5, 0.5], ["H", "2i", 0.0228, 0.3553, 0.7778], ["H", "2i", 0.1685, 0.5441, 0.2601], ["H", "2i", 0.1997, 0.7724, 0.8679], ["H", "2i", 0.2527, 0.324, 1.0216], ["H", "2i", 0.2702, 0.1704, 0.8721], ["H", "2i", 0.3323, 0.8755, 0.0542], ["H", "2i", 0.4214, 0.652, 0.1802], ["H", "2i", 0.4868, 0.4789, 0.712], ["P", "2i", 0.2703, 0.1749, 0.4157], ["P", "2i", 0.34, 0.9054, 0.6302], ["O", "2i", 0.0452, 0.5605, 0.2872], ["O", "2i", 0.1679, 0.1314, 0.2351], ["O", "2i", 0.1729, 0.2227, 0.9225], ["O", "2i", 0.1975, 0.8133, 0.9826], ["O", "2i", 0.2027, 0.7487, 0.6566], ["O", "2i", 0.2429, 0.3515, 0.5275], ["O", "2i", 0.2143, 0.9851, 0.4796], ["O", "2i", 0.395, 0.5221, 0.1972], ["O", "2i", 0.4461, 0.0705, 0.7771], ["O", "2i", 0.5082, 0.1949, 0.4521]], "relaxed_in": "r²SCAN", "starting_structure": "a measured one from the Crystallography Open Database"}, "ground_state": {"method": "r²SCAN", "program": "dft", "energy_above_hull_meV_per_atom": 22, "magnetic_order": "none"}, "notes_on_the_results": {"notes": ["Without the coupling, neither edge is a threefold level that lies clear of the other bands, so no split-off energy is given.", "The remaining notes are on the crystal's structure and ground state.", "The crystal lies 22 meV per atom above another structure of this formula, one from the Materials Project in space group P2_1/c."]}, "run_times": {"this_property": ["r²SCAN+SOC single point with band energies (42 atoms, 36 k-points, with a search for the band edges over many further k-points): 34 s on 16 vCPUs (AMD EPYC)."]}}